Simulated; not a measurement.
{"formula": "Ca4Ti3O10", "space_group": "Pbca", "property": "vacancy", "of": {"defect": "Ca vacancy", "site": ["Ca", "8c", 0.0073, 0.5408, 0.7949], "charge": 0}, "method": {"name": "r²SCAN supercell, relaxed in a fixed cell", "program": "dft", "known_error": "In 25 pure metals the vacancy's energy was 0.3 eV from the measured one on average and up to 1.1 eV off, and five vacancies other than O's in compounds with a gap were 0.2 to 1.1 eV too low; no alloy or metallic compound was checked, and of magnetic compounds only two oxides, whose O vacancies were 0.3 and 0.9 eV too high."}, "notes": ["It is in a supercell of 272 atoms that repeats every 10.9 Å.", "In the compound the chemical potential of Ca is at most its element's, and wherever it is lower, the vacancy costs less by as much.", "Only the neutral defect was calculated, though in a crystal with a gap a charged one may cost less.", "An element's sites are numbered in the order in which the structure lists them.", "The remaining notes are on the crystal's structure and ground state.", "The gap in r²SCAN is typically 20 to 30% too narrow, by our tests."], "caution": "Some of these results are doubtful; see the notes after them.", "values": {"formation_energy_with_its_atom_put_in_its_element_eV": 9.37, "the_same_with_no_atom_moved_eV": 10.49, "element_as": "fcc Ca (space group Fm-3m)", "change_of_net_moment_muB": null}, "structure": {"cell": {"a": 5.392, "b": 5.453, "c": 27.007}, "sites": [["Ca", "8c", 0.0056, 0.0391, 0.4304], ["Ca", "8c", 0.0073, 0.5408, 0.7949], ["Ti", "4a", 0, 0, 0], ["Ti", "8c", 0.0005, 0.0082, 0.8578], ["O", "8c", 0.0644, 0.5193, 0.2877], ["O", "8c", 0.0736, 0.5175, 0.5704], ["O", "8c", 0.2104, 0.7125, 0.1512], ["O", "8c", 0.2107, 0.7081, 0.8692], ["O", "8c", 0.2093, 0.7095, 0.9891]], "relaxed_in": "r²SCAN", "starting_structure": "a calculated one from the Materials Project"}, "ground_state": {"method": "r²SCAN", "program": "dft", "energy_above_hull_meV_per_atom": 7, "magnetic_order": "none"}, "notes_on_the_results": {"notes": ["Of the sites that DFT relaxed, the cheapest is Ca2.", "Relaxing moves the nearest atoms: 6 O by 0.02 to 0.52 Å outwards. The distances that shorten by 0.4 Å or more, to under 3.6 Å, are 2 Ca–O from 3.09 to 2.59 Å and 1 O–O from 2.73 to 2.31 Å.", "It has a moment of 1.23 μB. This cell's electrons don't divide between the spins in whole numbers, as a lone defect's would, so its moment is unsure. The crystal's gap in r²SCAN is 2.87 eV, and the vacancy leaves 1.0 empty states in it, about 0.9 eV above the valence band, and 1.0 holes in the valence band or near it. Electrons or holes crowd the band of so small a cell, and an estimate of that, 0.02 eV, has been taken off the energy.", "Many real oxides, nitrides and halides trap a hole on one or two anions beside a cation's vacancy, and a functional without exact exchange tends to spread it. So such a vacancy's empty levels may lie much deeper in the gap, and nothing here shows that it is a shallow acceptor.", "A learned potential (PET-OMat) gave DFT its first guesses, and found no other low minimum by pushing the atoms around this vacancy. From the undistorted crystal, DFT reached the same energy. Eight further starting structures for DFT had a new bond between two of the vacancy's anions. Those gave no clearly lower form. Also relaxed: Ca2 from a starting structure with bonded anions, 0.17 eV higher (its largest move is O's 1.22 Å and its shortest new contact is O–O at 1.47 Å); Ca2 from a starting structure with bonded anions, 0.20 eV higher (its largest move is O's 0.90 Å and its shortest new contact is O–O at 1.48 Å); Ca2 from a starting structure with bonded anions, 0.24 eV higher (its largest move is O's 1.16 Å and its shortest new contact is O–O at 1.48 Å); Ca1 from its first guess, 0.48 eV higher; Ca1 from a starting structure with bonded anions, 0.54 eV higher; Ca2 from a starting structure with bonded anions, 0.55 eV higher; Ca1 from a starting structure with bonded anions, 0.64 eV higher; Ca1 from a starting structure with bonded anions, 0.70 eV higher; Ca1 from a starting structure with bonded anions, 0.89 eV higher."]}, "run_times": {"this_property": ["Choice of a supercell: 1 s on 16 vCPUs (Intel Xeon).", "The learned potential PET-OMat, relaxations of a supercell with a vacancy (271 atoms, 2 defect positions): 4.2 min on 16 vCPUs (AMD EPYC).", "r²SCAN relaxation in a fixed cell, 15 runs (3 k-points): from 3.6 min (271 atoms, 5 steps) to 20 min (271 atoms, spin-polarised, 15 steps) on 16 vCPUs (AMD EPYC), summing to 1.8 h.", "r²SCAN single point, 28 runs (271 atoms): from 3.6 min (3 k-points, spin-polarised) to 14 min (9 k-points, spin-polarised) on 16 vCPUs, summing to 2.5 h.", "r²SCAN single point (68 atoms, 12 k-points): 26 s on 4 vCPUs (Intel Xeon 6975P-C).", "r²SCAN single point (68 atoms, 36 k-points): 83 s on 16 vCPUs (Intel Xeon).", "Together these used 70 vCPU-hours.", "Its runs, timed or not, include those on the perfect crystal, but not any shared ones behind its element's energy."]}}